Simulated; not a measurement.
{"formula": "InGeSe", "space_group": "R-3m", "property": "Bader charges", "method": {"name": "r²SCAN+rVV10, with Bader's analysis of the density", "program": "our DFT code", "known_error": "In our tests on over 100 crystals, our DFT code's and VASP's mean charges of an element differed by 0.01 e in the median, and by about 0.3 e at most, in perchlorates, where our DFT code's match a calculation with all the electrons."}, "notes": ["A Bader charge is not an oxidation state: in a salt it's usually smaller, and in an alloy it also counts how the atoms share the space.", "Our own script averages the atoms' charges, and gives any maximum of the density on a bond between two like atoms of a non-metal or metalloid to those atoms."], "caution": "The crystal's structure or ground state is in some doubt; see the notes after the results.", "structure": {"cell": {"a": 4.016, "c": 35.148}, "sites": [["In", "6c", 0, 0, 0.2529], ["Ge", "6c", 0, 0, 0.1784], ["Se", "6c", 0, 0, 0.378]], "relaxed_in": "r²SCAN+rVV10", "starting_structure": "a calculated one from the Alexandria database"}, "values": {"mean_charges_e": {"In": 0.88, "Ge": -0.11, "Se": -0.77}, "mean_basin_volumes_Å3": {"In": 22.7, "Ge": 24.6, "Se": 34.6}}, "ground_state": {"method": "r²SCAN+rVV10", "program": "our DFT code", "energy_above_hull_meV_per_atom": 6, "magnetic_order": "none"}, "notes_on_the_results": {"notes": ["The remaining notes are on the crystal's structure and ground state.", "In r²SCAN+rVV10, a gap as narrow as this crystal's is often half the real one, or less."]}, "run_times": {"this_property": ["Our DFT code, r²SCAN+rVV10 single point with Bader charges (6 atoms, 338 k-points): 10 s on 4 vCPUs (AMD EPYC)."]}}